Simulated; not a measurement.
{"formula": "K3SbO3", "space_group": "P2_13", "property": "infrared spectrum", "method": {"name": "r²SCAN, from the harmonic vibrations at Γ and the Born charges", "program": "dft", "known_error": "In our tests of r²SCAN on 200 measured infrared and Raman lines of 41 crystals, half of the frequencies were within 1.6% and nine in ten within 7%, soft ones worst, but no intensity was compared with a measurement."}, "notes": ["By symmetry, the optical modes are 7A + 7E, seen in Raman spectra alone; and 20T, seen in both Raman and infrared spectra.", "Only a few kinds of bond are examined in naming a mode's motion, so it may also stretch others.", "The lines are at their harmonic, transverse frequencies. Stability away from Γ wasn't calculated. Intensities are areas, averaged over directions and for a mole of the formula as it's written. A relative one has the largest as 100, and is null where symmetry forbids the line. Only the main shares of the kinetic energy are given.", "The values leave out spin–orbit coupling.", "The remaining notes are on the crystal's structure and ground state.", "The gap in r²SCAN is typically 20 to 30% too narrow, by our tests."], "values": {"infrared_active_lines": 20, "strongest_line_cm-1": 613, "its_intensity_km_per_mol": 934, "total_intensity_km_per_mol": 2272, "highest_polar_longitudinal_frequency_cm-1": 683, "lines": [{"frequency_cm-1": 55, "symmetry": "E", "relative_intensity": null, "raman_active": true, "kinetic_energy": "Sb 47%, K 34%, O 19%"}, {"frequency_cm-1": 63, "symmetry": "T", "relative_intensity": 0, "raman_active": true, "kinetic_energy": "Sb 51%, K 27%, O 23%", "motion": "shifts SbO₃ groups"}, {"frequency_cm-1": 70, "symmetry": "A", "relative_intensity": null, "raman_active": true, "kinetic_energy": "K 47%, Sb 38%"}, {"frequency_cm-1": 72, "symmetry": "T", "relative_intensity": 0, "raman_active": true, "kinetic_energy": "Sb 48%, K 35%, O 16%"}, {"frequency_cm-1": 91, "symmetry": "T", "relative_intensity": 0, "raman_active": true, "kinetic_energy": "K 58%, O 24%, Sb 18%"}, {"frequency_cm-1": 93, "symmetry": "E", "relative_intensity": null, "raman_active": true, "kinetic_energy": "K 52%, O 24%, Sb 24%"}, {"frequency_cm-1": 95, "symmetry": "A", "relative_intensity": null, "raman_active": true, "kinetic_energy": "K 73%, Sb 21%"}, {"frequency_cm-1": 98, "symmetry": "T", "relative_intensity": 4, "raman_active": true, "kinetic_energy": "K 84%"}, {"frequency_cm-1": 111, "symmetry": "T", "relative_intensity": 0, "raman_active": true, "kinetic_energy": "K 81%, O 16%"}, {"frequency_cm-1": 118, "symmetry": "E", "relative_intensity": null, "raman_active": true, "kinetic_energy": "K 92%"}, {"frequency_cm-1": 124, "symmetry": "T", "relative_intensity": 0, "raman_active": true, "kinetic_energy": "K 47%, Sb 32%, O 21%"}, {"frequency_cm-1": 125, "symmetry": "A", "relative_intensity": null, "raman_active": true, "kinetic_energy": "K 90%"}, {"frequency_cm-1": 130, "symmetry": "T", "relative_intensity": 13, "raman_active": true, "kinetic_energy": "K 87%"}, {"frequency_cm-1": 143, "symmetry": "T", "relative_intensity": 5, "raman_active": true, "kinetic_energy": "K 85%"}, {"frequency_cm-1": 146, "symmetry": "T", "relative_intensity": 12, "raman_active": true, "kinetic_energy": "K 82%"}, {"frequency_cm-1": 154, "symmetry": "A", "relative_intensity": null, "raman_active": true, "kinetic_energy": "K 52%, O 42%"}, {"frequency_cm-1": 155, "symmetry": "T", "relative_intensity": 2, "raman_active": true, "kinetic_energy": "O 60%, K 40%", "motion": "turns SbO₃ groups"}, {"frequency_cm-1": 157, "symmetry": "E", "relative_intensity": null, "raman_active": true, "kinetic_energy": "K 50%, O 48%"}, {"frequency_cm-1": 164, "symmetry": "T", "relative_intensity": 0, "raman_active": true, "kinetic_energy": "K 64%, O 32%"}, {"frequency_cm-1": 171, "symmetry": "T", "relative_intensity": 5, "raman_active": true, "kinetic_energy": "K 75%, O 23%"}, {"frequency_cm-1": 177, "symmetry": "T", "relative_intensity": 9, "raman_active": true, "kinetic_energy": "O 67%, K 29%", "motion": "turns SbO₃ groups"}, {"frequency_cm-1": 178, "symmetry": "A", "relative_intensity": null, "raman_active": true, "kinetic_energy": "O 60%, K 37%", "motion": "turns SbO₃ groups"}, {"frequency_cm-1": 179, "symmetry": "E", "relative_intensity": null, "raman_active": true, "kinetic_energy": "K 69%, O 26%"}, {"frequency_cm-1": 182, "symmetry": "T", "relative_intensity": 9, "raman_active": true, "kinetic_energy": "K 61%, O 33%"}, {"frequency_cm-1": 283, "symmetry": "E", "relative_intensity": null, "raman_active": true, "kinetic_energy": "O 92%", "motion": "bends SbO₃ groups"}, {"frequency_cm-1": 286, "symmetry": "T", "relative_intensity": 22, "raman_active": true, "kinetic_energy": "O 92%", "motion": "bends SbO₃ groups"}, {"frequency_cm-1": 318, "symmetry": "T", "relative_intensity": 2, "raman_active": true, "kinetic_energy": "O 96%", "motion": "bends SbO₃ groups"}, {"frequency_cm-1": 320, "symmetry": "A", "relative_intensity": null, "raman_active": true, "kinetic_energy": "O 81%, Sb 17%", "motion": "bends SbO₃ groups"}, {"frequency_cm-1": 337, "symmetry": "T", "relative_intensity": 16, "raman_active": true, "kinetic_energy": "O 85%", "motion": "bends SbO₃ groups"}, {"frequency_cm-1": 605, "symmetry": "E", "relative_intensity": null, "raman_active": true, "kinetic_energy": "O 87%", "motion": "stretches Sb–O antisymmetrically"}, {"frequency_cm-1": 613, "symmetry": "T", "relative_intensity": 100, "raman_active": true, "kinetic_energy": "O 88%", "motion": "stretches Sb–O antisymmetrically"}, {"frequency_cm-1": 627, "symmetry": "T", "relative_intensity": 31, "raman_active": true, "kinetic_energy": "O 88%", "motion": "stretches Sb–O antisymmetrically"}, {"frequency_cm-1": 667, "symmetry": "A", "relative_intensity": null, "raman_active": true, "kinetic_energy": "O 93%", "motion": "stretches Sb–O symmetrically"}, {"frequency_cm-1": 674, "symmetry": "T", "relative_intensity": 11, "raman_active": true, "kinetic_energy": "O 92%", "motion": "stretches Sb–O symmetrically"}]}, "structure": {"cell": {"a": 8.36}, "sites": [["K", "4a", 0.0238, 0.0238, 0.0238], ["K", "4a", 0.284, 0.284, 0.284], ["K", "4a", 0.7893, 0.7893, 0.7893], ["Sb", "4a", 0.5141, 0.5141, 0.5141], ["O", "12b", 0.0054, 0.2138, 0.4416]], "relaxed_in": "r²SCAN", "starting_structure": "a measured one from the Crystallography Open Database"}, "ground_state": {"method": "r²SCAN", "program": "dft", "energy_above_hull_meV_per_atom": 0, "magnetic_order": "none"}, "notes_on_the_results": {"notes": ["The Born charges, as means over directions and each element's atoms, are 1.16 for K, 1.72 for Sb and −1.73 for O. A line's dipole needn't follow from the mean Born charges, since their principal values run from −2.65 to −1.25 for O. A flat surface's strongest phonon polariton, at which the permittivity is −1, lies at 646 cm⁻¹.", "The remaining notes are on the crystal's structure and ground state.", "An estimate puts this formula's other structure higher. It rests on a stored DFT result in the DFT code's r²SCAN+rVV10, shifted by a fit to the scale of the DFT code's r²SCAN. Only the shift depends on a structure that a learned potential relaxed."]}, "run_times": {"this_property": ["r²SCAN DFPT Γ-point phonons, permittivity and Born charges with their ground state (28 atoms, 3×3×3 k-mesh, further k-points of its own for the field's response): 77 s on 16 vCPUs (AMD EPYC)."]}}